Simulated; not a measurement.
{"formula": "Y3AgC", "space_group": "Pnma", "property": "plasma frequency and Fermi velocity", "method": {"name": "r²SCAN", "program": "The DFT code and BoltzTraP2 26.3.1", "known_error": "In our tests on 28 metals, its plasma frequencies missed the measured ones by 13% in the median and were mostly too high, most of all in the magnets Fe and FeSn, at 1.7 and 2.6 times the measured."}, "notes": ["BoltzTraP2 interpolated the bands from 572 irreducible k-points. The sums over the Fermi surface are at 300 K, without spin–orbit coupling. The plasma frequency is Drude's, unscreened. All electrons are taken to have one mean free path λ, which isn't calculated. Correlations that make electrons heavier are left out.", "These are the figures of the magnetic order that is given, and can change much with that order.", "The remaining notes are on the crystal's structure and ground state.", "r²SCAN can give a metal moments that are too large, or that the real one lacks, and can choose the wrong order."], "structure": {"cell": {"a": 9.033, "b": 3.681, "c": 14.052}, "sites": [["Y", "4c", 0.0031, 0.25, 0.1015], ["Y", "4c", 0.1849, 0.25, 0.5261], ["Y", "4c", 0.3014, 0.25, 0.8095], ["Ag", "4c", 0.4148, 0.25, 0.1848], ["C", "4c", 0.1643, 0.25, 0.9564]], "relaxed_in": "r²SCAN", "starting_structure": "a calculated one from the Alexandria database"}, "values": {"plasma_frequency_eV": 1.82, "rms_fermi_velocity_1e5_m_per_s": 2.26, "resistivity_times_mean_free_path_1e-16_ohm_m2": 36.4, "lowest_plasma_frequency_eV": 1.54, "highest_plasma_frequency_eV": 2.28, "resistivity_times_mean_free_path_along_best_axis_1e-16_ohm_m2": 25.6, "resistivity_times_mean_free_path_along_worst_axis_1e-16_ohm_m2": 46.8, "spin_polarisation_of_current_percent": 1}, "ground_state": {"method": "r²SCAN", "program": "dft", "energy_above_hull_meV_per_atom": 29, "magnetic_order": "ferromagnetic", "kind_of_order_is_decided_in_this_method": false}, "notes_on_the_results": {"notes": ["The plasma frequency is 2.28 eV along b, 1.56 along a and 1.54 along c, with a root mean square of 1.82.", "The resistivity times λ is 25.6 × 10⁻¹⁶ Ω m² along b, 45.4 along c and 46.8 along a, with a harmonic mean of 36.4.", "The mean plasma frequency is 1.30 eV for the majority spin and 1.28 eV for the minority spin, which add in squares. In these sums the two spins have 0.34 and 0.25 states per eV and atom, with root-mean-square velocities of 2.12 and 2.42 × 10⁵ m/s. With one relaxation time, the current's spin polarisation is 1%, in favour of the majority spin."]}, "run_times": {"this_property": ["r²SCAN single point with band energies, 8 runs (20 atoms, 198 k-points, spin-polarised): from 35 s (bands at 44 k-points) to 3.4 min (bands at 320 k-points) on 16 vCPUs (AMD EPYC), summing to 14 min.", "BoltzTraP2, band interpolation and Boltzmann transport, 4 runs (20 atoms, 24 bands): from 3 s (44 irreducible k-points) to 5 s (572 irreducible k-points) on 4 vCPUs, summing to 16 s.", "Together these used 3.8 vCPU-hours."]}}